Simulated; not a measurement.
{"formula": "Ag6CoF12", "space_group": "P-1", "property": "lattice thermal conductivity", "of": {"temperature_K": 300}, "method": {"name": "the phonons' Boltzmann equation with three-phonon, four-phonon and isotope scattering but none by electrons or spins, and wave-like tunnelling between branches, on forces from r²SCAN+U", "program": "The DFT code, phono3py 4.13 and FourPhonon 1.3, with our own scripts for the force constants", "known_error": "In our tests near 300 K, some in PBEsol, crystals that were too anharmonic for this method or had imaginary modes came out at 0.3 to 4 times the measured value."}, "notes": ["The crystal is taken as perfectly ordered, and any mixing of its elements on one kind of site, as in a solid solution, would usually lower the conductivity, and greatly if their masses differ widely.", "An element's sites are numbered in the order in which the structure lists them.", "The supercells' electrons are smeared by 0.2 eV, which weakens any anomaly that comes from the Fermi surface.", "Wavevectors q are in the reciprocal axes of the conventional cell.", "The remaining notes are on the crystal's structure and ground state.", "r²SCAN+U can choose the wrong magnetic order, or give one to a crystal that really has none.", "With a U, an order of the d orbitals can distort a crystal far more than it really does."], "caution": "Some of these results are doubtful; see the notes after them.", "structure": {"cell": {"a": 6.581, "b": 6.588, "c": 6.616, "alpha": 99.61, "beta": 100.1, "gamma": 100.07}, "sites": [["Ag", "2i", 0.1427, 0.2931, 0.5889], ["Ag", "2i", 0.2974, 0.5998, 0.1397], ["Ag", "2i", 0.4003, 0.8582, 0.7046], ["Co", "1a", 0, 0, 0], ["F", "2i", 0.0184, 0.9334, 0.7054], ["F", "2i", 0.0672, 0.2847, 0.9856], ["F", "2i", 0.1626, 0.627, 0.4223], ["F", "2i", 0.2949, 0.9809, 0.0679], ["F", "2i", 0.3686, 0.5664, 0.8195], ["F", "2i", 0.4196, 0.164, 0.6125]], "relaxed_in": "r²SCAN+U (U = 2.3 eV on Co)", "starting_structure": "a calculated one from the Alexandria database"}, "values": {"conductivity_W_per_m_K": null}, "ground_state": {"method": "r²SCAN+U", "program": "dft", "energy_above_hull_meV_per_atom": 3, "magnetic_order": "ferrimagnetic"}, "notes_on_the_results": {"notes": ["The conductivity isn't settled, since at 300 K the calculated widths of its phonons are on average 19.7% of their frequencies, counting none as over 100%, and we trust this perturbation theory only up to 8%. The fitted force constants give no imaginary phonon.", "The solution itself came to 0.74 W/(m K), as a mean over directions. That and the figures below may be far off, and count as no values. In our tests, crystals that were too anharmonic mostly came out at 0.4 to 0.9 times their measured conductivities, but CuI at 4 times. The force constants were fitted to the forces in 142 randomly displaced supercells, without the long-range forces of Born charges, which need a gap.", "By direction, the solution came to 0.74 W/(m K) along a, 0.69 along b and 0.71 along c, and its principal values are 0.64, 0.70 and 0.88. The lowest lies 39° from c.", "The forces are those of the ferrimagnetic state that was calculated, at 0 K. Heat that the spins carry is left out, and so is their scattering of phonons. That scattering would lower the lattice's part, above all where the spins are disordered. In r²SCAN+U the crystal has no gap, or one of under 0.1 eV. Heat that electrons carry, which is most of a good metal's, is left out, and so is their scattering of phonons. In our test, InAs, InSb and black phosphorus, whose calculated gaps are under 0.1 eV, came within 13% of their measured conductivities. Cu, TiC and θ-TaN came within 15% of the lattice's part in published calculations that have that scattering, but W was 4 times as high. Al was about 2 to 3.5 times as high as published even without it. TiN, HfN, TaC and NbC, which were checked for their high values, were 4 to 9 times as high as published lattice parts.", "The heat capacity is 2.65 MJ/(m³ K). In displacements as large as classical thermal motion's, the cubic forces are 29% of the harmonic ones. The strongest bonds set that figure, which says little of a loosely held atom. Over all the modes, most of which carry little heat, the phonons' widths are on average 19.7% of their frequencies. Four-phonon collisions make 27% of the scattering of those that carry the heat.", "Half of the heat is carried by phonons below 31 cm⁻¹, and nine tenths below 133, in a spectrum that reaches 497 and whose widest gap runs from 430 to 483. Half is carried by free paths of over 3.5 nm, in modes that hold 0.60% of the heat capacity. Half is carried by phonons that are faster than 1.5 km/s, and half by those that live longer than 1.7 ps. These medians follow whichever modes still carry the heat, so more scattering can raise them.", "By frequency, in steps of 25 cm⁻¹ from zero, the shares of the heat are 34, 36, 8, 8, 3, 2, 2, 1 and 1%, with 4% above 225. By branch, counted from the lowest at each wavevector, the first 6 carry 25, 26, 17, 2, 1 and 2%, and the other 51 together 27%.", "These are the 8 modes with the largest shares of the heat on this mesh of 343 wavevectors, each with its number of equivalent wavevectors, its frequency, speed and lifetime, and their joint share: branch 3 at q = (1/7, 0, 0), ×2, 31 cm⁻¹, 4.0 km/s, 4.2 ps, 5.0%; branch 3 at q = (0, 0, 1/7), ×2, 30 cm⁻¹, 3.9 km/s, 4.0 ps, 4.4%; branch 1 at q = (0, 0, 1/7), ×2, 11 cm⁻¹, 1.5 km/s, 16 ps, 2.8%; branch 1 at q = (0, 1/7, 0), ×2, 12 cm⁻¹, 1.6 km/s, 13 ps, 2.4%; branch 2 at q = (1/7, −1/7, 0), ×2, 15 cm⁻¹, 1.7 km/s, 11 ps, 2.2%; branch 2 at q = (0, 1/7, 0), ×2, 13 cm⁻¹, 1.7 km/s, 9.3 ps, 1.9%; branch 2 at q = (1/7, 0, −1/7), ×2, 15 cm⁻¹, 1.7 km/s, 9.2 ps, 1.9%; branch 2 at q = (1/7, 0, 0), ×2, 13 cm⁻¹, 1.7 km/s, 8.4 ps, 1.8%. The modes nearest Γ also stand for the longer waves that the mesh misses, so their shares, and those of the lowest frequencies, depend on the mesh. The four-phonon rates are sampled at random, so the lifetime and share of a mode that is scattered mostly that way can be far off.", "It would be 13% higher without four-phonon scattering, the same with one isotope of each element, and the same by relaxation times, which treat every collision as resisting the flow. Tunnelling between modes gives 71% of it, or 0.52 W/(m K), which is left out of the shares of the heat above. Our own correction for the longest sound waves, which phono3py's mesh samples poorly, gives 5% of the conductivity. In grains of 100 nm, whose walls scatter every phonon, it is 0.72 W/(m K), or 97% as much. That includes 0.52 W/(m K) of tunnelling, which was calculated again with the walls' scattering added to the modes' widths. Of the heat in those grains, tunnelling aside, half is carried below 31 cm⁻¹ and nine tenths below 142, and the lowest three branches carry 67%. With tunnelling, the conductivity within such a grain is 0.73 W/(m K) along a, 0.68 along b and 0.70 along c. Tunnelling isn't calculated again for the mean values without four-phonon scattering and with one isotope of each element, but is held at 0.52 W/(m K).", "By the fitted force constants, the lowest optical mode at Γ is 47 cm⁻¹, with 82% of its kinetic energy on Ag (45% on Ag1 and 25% on Ag2) and 18% on F; and the lowest mode of the waves that double the cell, at q = (1/2, 0, 0), is 33 cm⁻¹, with 74% of its kinetic energy on Ag (50% on Ag1 and 17% on Ag2) and 19% on F. Under 40 cm⁻¹ the fit can be off by tens of cm⁻¹, and can hide a weak instability. A mode can be low because its atoms are heavy, so these shares needn't show which atom is held most loosely.", "At 300 K its phonons are strongly damped. Heat then also shifts their frequencies, which is left out, and can change the value by a third or more.", "A separate calculation of its harmonic spectrum, by frozen waves, found no imaginary mode at its own wavevectors.", "The remaining notes are on the crystal's structure and ground state.", "The crystal's relaxation began in space group R-3 with 19 atoms in the primitive cell, and didn't keep that symmetry.", "The crystal comes out as a metal with its U, which suits insulators: a U favours moments, and an order of charges or orbitals that would open a gap can be missed."]}, "run_times": {"this_property": ["Drawing of randomly displaced supercells: 3 s on 4 vCPUs (AMD EPYC).", "r²SCAN+U single point, 146 runs (spin-polarised): from 57 s (57 atoms, 18 k-points) to 18 min (95 atoms, 36 k-points) on 16 vCPUs, summing to 8.1 h.", "phono3py and FourPhonon, phonon Boltzmann transport with three-phonon scattering and randomly sampled four-phonon processes, after a fit of force constants to given forces (19 atoms, 343 three-phonon q-points): 17 min on 16 vCPUs (Intel Xeon).", "Together these used 134 vCPU-hours."]}}